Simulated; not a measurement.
{"formula": "ThPtPb", "space_group": "F-43m", "property": "band gap", "method": {"name": "HSE06, without phonons or spin–orbit coupling, but for the values that name the coupling", "program": "dft", "known_error": "In our tests on nine compounds of Pd, Pt or Ir without moments, none an oxide, fluoride or chloride, HSE06 missed the measured gap by 0.3 eV on average, either way."}, "notes": ["The change that spin–orbit coupling makes to the gap is from HSE06 made self-consistent with it."], "caution": "Some of these results are doubtful; see the notes after them.", "values": {"band_gap_eV": 0.51, "gap_type": "direct", "valence_top_at": "Γ", "conduction_bottom_at": "Γ", "least_direct_gap_eV": 0.51, "band_gap_with_spin_orbit_eV": 0.34, "least_direct_gap_with_spin_orbit_eV": 0.34}, "structure": {"cell": {"a": 6.862}, "sites": [["Th", "4a", 0, 0, 0], ["Pt", "4c", 0.25, 0.25, 0.25], ["Pb", "4b", 0.5, 0.5, 0.5]], "relaxed_in": "r²SCAN", "starting_structure": "a calculated one from the Alexandria database"}, "ground_state": {"method": "r²SCAN", "program": "dft", "energy_above_hull_meV_per_atom": 0, "band_gap_eV": 0.0, "band_gap_with_spin_orbit_eV": 0.0, "magnetic_order": "none"}, "notes_on_the_results": {"notes": ["The structure was relaxed as a metal's, since r²SCAN leaves it no gap.", "In so narrow a gap the coupling may have inverted the bands, which this calculation doesn't check.", "The remaining notes are on the crystal's structure and ground state.", "The ground state's bands, in r²SCAN, touch or overlap only slightly, and that functional can close a real gap."]}, "run_times": {"this_property": ["HSE06 single point with band energies, 2 runs (3 atoms, 6×6×6 k-mesh): 9 s (bands at 1 k-point) and 19 s (bands at 2 k-points) on 16 vCPUs (Intel Xeon).", "HSE06+SOC single point (3 atoms, 6×6×6 k-mesh): 61 s on 16 vCPUs (Intel Xeon).", "HSE06+SOC single point with band energies, 3 runs (3 atoms, 6×6×6 k-mesh, bands at 2 k-points): 2.2 to 2.3 min each on 16 vCPUs (Intel Xeon), summing to 6.8 min.", "Together these used 2.2 vCPU-hours."]}}